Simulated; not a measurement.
{"formula": "Mo2Te3Se", "space_group": "P3m1", "property": "a calculation that gave no result", "of": {"calculation": "a switching path"}, "method": {"name": "a switching path, for the crystal as relaxed in r²SCAN+rVV10", "program": "The DFT code for the ground state"}, "notes": ["The remaining notes are on the crystal's structure and ground state.", "Without spin–orbit coupling, a narrow gap in r²SCAN+rVV10 of a compound of Sb, Te, Hg or Tl can be too wide as well as too narrow."], "caution": "The crystal's structure or ground state is in some doubt; see the notes after the results.", "structure": {"cell": {"a": 3.481, "c": 13.903}, "sites": [["Mo", "1a", 0, 0, 0], ["Mo", "1b", "1/3", "2/3", 0.4844], ["Te", "1a", 0, 0, 0.3535], ["Te", "1a", 0, 0, 0.6149], ["Te", "1b", "1/3", "2/3", 0.8683], ["Se", "1b", "1/3", "2/3", 0.114]], "relaxed_in": "r²SCAN+rVV10", "starting_structure": "a calculated one from the Materials Project"}, "ground_state": {"method": "r²SCAN+rVV10", "program": "dft", "energy_above_hull_meV_per_atom": 21, "magnetic_order": "none"}, "notes_on_the_results": {"notes": ["The polarisation would be the change from a reference, a non-polar structure halfway to the reversed crystal, and each one that DFT was given couldn't be relaxed, or changed too far as it relaxed. The search found only far references, which take a large shear, or a shift of over 1.2 Å for some atom or 0.56 Å as a root mean square. A real crystal may well not switch by so long a route.", "The remaining notes are on the crystal's structure and ground state.", "Learned potentials relaxed some other structures of this formula and put them higher, and DFT didn't calculate them, so one may still be lower."]}, "run_times": {"this_calculation": ["The learned potential PET-OMat, screening of polarisation-switching paths (6 atoms, 2 paths): 16 s on 4 vCPUs (AMD EPYC).", "r²SCAN+rVV10 relaxation, 6 runs (6 atoms): from 18 s (240 k-points, 7 steps) to 44 s (162 k-points, 25 steps) on 16 vCPUs, summing to 3.0 min.", "r²SCAN+rVV10 single point (6 atoms, 560 k-points): 14 s on 16 vCPUs (AMD EPYC).", "r²SCAN+rVV10 relaxation, unconverged (6 atoms, 162 k-points, 30 steps): 53 s on 16 vCPUs (Intel Xeon).", "Together these used 68 vCPU-minutes."]}}